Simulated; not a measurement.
{"formula": "C5H4LiNO3S", "space_group": "P-1", "property": "refractive index and optical absorption", "method": {"name": "r²SCAN+rVV10 by independent particles, moved to HSE06's gap, without excitons, local fields, phonons or spin–orbit coupling", "program": "dft", "known_error": "In our tests on 54 crystals with direct gaps over 1.2 eV, it missed the refractive index measured below the gap by 3% on average, while Abbe numbers were about a quarter too high, and absorption near the edge was often only half the measured."}, "notes": ["Local fields, which are strong in a molecule or a molecular ion, would lower the index most along its bonds, and can halve the birefringence, though they hardly changed a carbonate's.", "Coordinates of k are in the reciprocal axes of the conventional cell.", "The remaining notes are on the crystal's structure and ground state.", "The gap in r²SCAN+rVV10 is typically 20 to 30% too narrow, by our tests."], "values": {"refractive_index_at_long_wavelengths": 1.71, "electronic_permittivity": 2.92, "refractive_index_at_589_nm": 1.74, "refractive_index_at_589_nm_by_polarisation": {"at 26° from c": 1.54, "at 43° from b": 1.83, "at 29° from a": 1.84}, "birefringence_at_long_wavelengths": 0.269, "birefringence_at_589_nm": 0.298, "abbe_number": 30, "onset_of_direct_absorption_at_1_per_μm_eV": 5.22, "onset_above_band_gap_eV": 0.02, "onset_of_direct_absorption_at_10_per_μm_eV": 5.33, "direct_absorption_at_589_nm_per_μm": 0, "efficiency_of_an_ideal_solar_cell_0.5_μm_thick_by_direct_absorption_percent": 0.0}, "structure": {"cell": {"a": 7.587, "b": 8.715, "c": 10.212, "alpha": 80.5, "beta": 72.17, "gamma": 82.03}, "sites": [["Li", "2i", 0.0505, 0.1727, 0.1116], ["Li", "2i", 0.1229, 0.3202, 0.6238], ["C", "2i", 0.2705, 0.947, 0.4072], ["C", "2i", 0.2624, 0.4303, 0.905], ["C", "2i", 0.2994, 0.798, 0.4744], ["C", "2i", 0.3935, 0.7096, 0.1], ["C", "2i", 0.4072, 0.5644, 0.1785], ["C", "2i", 0.399, 0.0525, 0.6812], ["C", "2i", 0.425, 0.0236, 0.3294], ["C", "2i", 0.4163, 0.5066, 0.825], ["C", "2i", 0.445, 0.2233, 0.9787], ["C", "2i", 0.4802, 0.7307, 0.4596], ["O", "2i", 0.0376, 0.7123, 0.196], ["O", "2i", 0.0398, 0.2631, 0.483], ["O", "2i", 0.0631, 0.7467, 0.7169], ["O", "2i", 0.1655, 0.8151, 0.9544], ["O", "2i", 0.1827, 0.5302, 0.5818], ["O", "2i", 0.171, 0.9632, 0.1346], ["N", "2i", 0.2749, 0.2912, 0.9819], ["N", "2i", 0.3714, 0.1971, 0.6175], ["H", "2i", 0.1321, 1.0021, 0.4138], ["H", "2i", 0.1237, 0.4821, 0.9059], ["H", "2i", 0.2827, 0.5099, 0.2402], ["H", "2i", 0.2756, -0.0032, 0.7435], ["H", "2i", 0.4081, 0.1409, 0.277], ["H", "2i", 0.3951, 0.6201, 0.7675], ["H", "2i", 0.4512, 0.1108, 0.0419], ["H", "2i", 0.5072, 0.6142, 0.5102], ["S", "2i", 0.1107, 0.6942, 0.5808], ["S", "2i", 0.1737, 0.8084, 0.0965]], "relaxed_in": "r²SCAN+rVV10", "starting_structure": "a measured one from the Crystallography Open Database"}, "ground_state": {"method": "r²SCAN+rVV10", "program": "dft", "energy_above_hull_meV_per_atom": 225, "magnetic_order": "none"}, "notes_on_the_results": {"notes": ["Every transition is moved up by 0.85 eV, which makes the least direct gap 5.22 eV, as in HSE06. That is also its band gap, to within 0.02 eV.", "The transition across r²SCAN+rVV10's least direct gap, at the zone-boundary point k = (0.5, 0.5, 0.5), is forbidden or nearly so: its Kane energy 2|p|²/m is under 0.01 eV. The first transition at that point whose mean Kane energy is 1 eV or more lies 0.53 eV higher.", "The polarisations' onsets lie close together: their spread, from where one reaches 1 per μm to where all do, is 0.08 eV.", "Up to 12 eV, the mean ε₂, smoothed, has a peak of 4.9 at 5.8 eV.", "The onsets share the error of HSE06's gap. In our tests on crystals other than halides to which it gave 4 to 6 eV, HSE06 missed 14 measured band gaps by 0.4 eV on average, nearly always too narrow, and 28 edges of absorption by as much, either way."]}, "run_times": {"this_property": ["HSE06 single point with band energies (60 atoms, 12 k-points, bands at 6 k-points): 38 s on 32 vCPUs (AMD EPYC).", "r²SCAN+rVV10 single point with independent-particle optics, 2 runs (60 atoms, 36 k-points): 34 s (1 k-point for the optics, 92 empty bands) and 12 min (150 empty bands) on 16 vCPUs (AMD EPYC).", "Together these used 3.6 vCPU-hours."]}}